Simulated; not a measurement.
{"material": "amorphous SiO₂/largely crystalline HfO₂ with an oxide layer of 75% Nb and 25% Lu", "family": "dipole layers between amorphous silica and largely crystalline hafnia", "design": {"dopant": "Lu", "codopant": "Nb", "share": 75}, "added_cations_1e14_per_cm2": {"Lu": 1.81, "Nb": 5.44}, "method": "Learned potentials made this structure. NEP89 quenched the two films, and PET-MAD relaxed them, and then, with every mass set to 25 u, melted the middle of the stack at 5000 K, held it at 3200 K for 4.5 ps, cooled it to 1400 K in 9 ps and then to 100 K, and relaxed it. r²SCAN at 500 eV (PAW, Γ point, dipole correction) then relaxed it for up to 12 steps, towards 0.12 eV/Å. Atoms tagged 0 stayed where the potentials put them, and those tagged 2 moved as one body. The undoped stacks' and crystalline oxides' values were calculated beforehand in the DFT code, with the same PAW files. A threshold shift is the vacuum step of a blank, which is the same stack with a layer of HfO₂, less this stack's.", "check_against_measurements": "This method missed its check: for six elements, differences between mean shifts were 0.32 V off, where 0.25 was allowed and predicting no change gives 0.44. That supports a large change's direction, and not its size. The other quantities are unchecked. No measured shift was compared for Lu. No measured shift was compared for Nb.", "limits": "There is no silicon channel, gate metal or fixed charge, and the layer was put at the interface by hand. The potentials have no explicit long-range electrostatics. PET-MAD's energies favour large dipoles more than r²SCAN's do, so it probably exaggerates differences between layers. The slab's free faces can set its gap. The melt's height is fixed by an assumed volume for each oxide, which the added thickness mostly repeats.", "note": "This is one small glass. Its step scatters from glass to glass by 0.6 to 1.2 V, depending on the layer, so only the mean of many is a prediction. A state's shares are as the DFT code divides it among the atoms, and another division would give other shares.", "zero_of_the_shifts": "The blank only adds HfO₂ to HfO₂, which should shift nothing, yet its vacuum step lies 0.26 ± 0.05 V from that of the stack with no layer, for an unknown cause. So the zero of these shifts is unsure by about that much, and those from the blank were mostly more negative than the measured ones. This layer's mean shift is negative from the blank and positive from the stack with no layer, so the calculation doesn't show which way it moves a threshold.", "threshold_shift_of_all_cells_V": {"mean": -0.07, "standard_error": 0.066, "cells": 128, "mean_from_the_stack_with_no_layer": 0.194}, "r2SCAN": {"vacuum_step_hafnia_less_silica_eV": -1.056, "slab_gap_eV": 3.074, "highest_filled_state_shares": {"O": 0.96, "Si": 0.0, "Hf": 0.04, "Nb": 0.0, "Lu": 0.0}, "lowest_empty_state_shares": {"O": 0.34, "Si": 0.02, "Hf": 0.05, "Nb": 0.59, "Lu": 0.0}, "threshold_shift_V": -0.536, "largest_force_left_eV_per_angstrom": 0.093, "dopants": {"Lu": {"effective_coordination_number": 4.89, "oxygen_bond_angstrom": 2.209, "share_of_its_oxygens_on_Si": 0.2, "share_of_its_oxygens_on_Hf": 0.6}, "Nb": {"effective_coordination_number": 4.29, "oxygen_bond_angstrom": 1.891, "share_of_its_oxygens_on_Si": 0.17, "share_of_its_oxygens_on_Hf": 0.58}}, "Si_O_Si_bridges": 44, "oxygens_on_one_Si": 8, "O_O_bonds": 0}, "structure_from_the_learned_potentials": {"cell_angstrom": [10.5, 10.5, 29.0], "elements": "O O O Si O Si O Si O O O Si Si O Si O Si O O Si O O O Si Si O O O Si Si O Si O Si O Si O Si O Si O O Si O Si O O O O Si O O O O O O O O O O Si O Si O Si O O O O O Si O O O O O Hf O Hf Hf Hf Hf O O O O Hf O O Hf O O Hf O O Hf O O Hf O O O Hf O O O O Hf O Hf Hf O O O Hf O Hf O Hf O Hf O O Hf O O O O O O O O O O Hf Hf O Hf O Hf O O Hf O Nb O Lu O O Nb O Nb O O O O O O Nb O O O O O Nb Lu O O O Nb", "tags": "00010110010111000001011011011100011010101001101101001010110000110101000111112111221121212222221222112111212122122211121211122221211211212212211211111111111111111111111111", "positions_angstrom": [[5.747, 2.725, 7.345], [1.735, 3.892, 5.376], [0.318, 4.396, 7.523], [6.311, 3.056, 8.81], [6.294, 5.914, 7.205], [4.517, 4.228, 11.171], [0.651, 4.084, 10.141], [0.259, 4.372, 5.895], [9.318, 0.576, 5.114], [7.352, 5.718, 12.526], [5.131, 6.697, 5.109], [9.754, 7.536, 10.44], [0.455, 5.188, 8.96], [1.5, 6.05, 11.819], [8.843, 1.992, 5.775], [10.344, 5.91, 5.492], [7.461, 5.685, 8.307], [9.013, 8.357, 5.754], [1.593, 8.544, 7.478], [7.004, 8.963, 10.435], [6.5, 4.325, 5.154], [5.867, 9.074, 9.275], [7.265, 10.379, 11.17], [5.953, 2.95, 5.756], [1.769, 7.881, 8.961], [6.407, 7.977, 11.579], [3.918, 0.04, 8.341], [9.772, 6.09, 9.682], [0.655, 6.931, 12.935], [4.36, 8.988, 8.662], [9.634, 3.344, 5.285], [9.035, 6.769, 5.956], [1.346, 0.962, 8.147], [1.55, 4.459, 11.466], [8.987, 2.027, 11.4], [6.416, 5.857, 5.576], [0.574, 8.351, 9.946], [2.049, 9.017, 5.996], [6.943, 1.77, 9.548], [10.226, 0.905, 8.178], [7.007, 6.253, 9.767], [4.352, 7.884, 7.448], [3.193, 3.701, 6.104], [1.681, 6.261, 8.774], [6.488, 6.374, 11.313], [0.735, 9.336, 5.138], [3.18, 8.384, 9.62], [5.008, 5.746, 11.377], [9.304, 1.963, 7.344], [7.49, 1.463, 11.007], [8.743, 6.346, 7.529], [9.842, 10.011, 7.451], [8.532, 6.455, 15.579], [4.4, 3.028, 5.191], [8.468, 8.429, 9.988], [3.531, 5.275, 6.585], [2.986, 4.141, 10.835], [9.648, 0.188, 12.784], [7.236, 1.981, 5.44], [2.794, 10.474, 6.103], [9.833, 9.723, 5.851], [7.792, 6.409, 5.001], [10.224, 0.894, 11.28], [1.257, 0.823, 11.571], [3.943, 6.858, 6.211], [9.844, 0.61, 9.72], [7.516, 4.09, 8.624], [9.784, 7.322, 12.053], [2.828, 7.73, 5.398], [3.059, 2.506, 7.226], [2.815, 0.906, 7.456], [6.867, 2.055, 12.424], [5.963, 0.206, 19.948], [5.615, 7.954, 20.34], [7.471, 2.745, 18.168], [2.214, 0.132, 16.835], [0.433, 5.578, 23.569], [2.166, 2.751, 20.236], [9.084, 2.148, 17.184], [0.386, 1.243, 19.949], [2.184, 8.243, 22.464], [7.432, 5.579, 23.569], [4.077, 10.49, 18.462], [10.095, 7.598, 18.086], [7.433, 6.831, 21.985], [7.254, 5.598, 17.958], [9.182, 8.242, 22.467], [5.653, 2.736, 20.189], [7.43, 4.107, 22.181], [5.679, 2.991, 22.471], [0.431, 9.357, 22.181], [9.181, 4.431, 23.996], [7.434, 0.326, 23.575], [7.43, 1.58, 21.993], [9.166, 0.049, 20.376], [0.432, 0.326, 23.575], [5.687, 9.679, 23.996], [2.182, 4.429, 23.998], [2.109, 4.012, 18.532], [0.387, 10.029, 18.582], [7.435, 9.36, 22.178], [3.791, 5.11, 18.27], [7.353, 6.589, 19.845], [3.908, 7.973, 18.374], [5.677, 1.623, 23.947], [3.578, 2.493, 18.016], [2.18, 6.871, 23.936], [0.4, 6.544, 19.823], [5.682, 6.874, 23.939], [3.931, 5.579, 23.567], [9.191, 5.714, 17.383], [3.929, 4.106, 22.179], [9.18, 9.678, 23.999], [9.184, 1.621, 23.947], [0.524, 3.906, 14.629], [9.226, 7.987, 20.408], [2.377, 9.432, 18.596], [2.18, 1.619, 23.95], [5.606, 9.176, 18.689], [5.68, 4.433, 23.993], [3.975, 1.464, 19.826], [5.671, 5.471, 20.015], [1.274, 3.629, 12.808], [2.18, 2.988, 22.474], [0.432, 6.83, 21.983], [3.932, 6.831, 21.983], [2.185, 9.677, 23.994], [5.985, 7.496, 14.488], [9.184, 6.872, 23.941], [7.468, 8.252, 18.542], [2.013, 7.99, 20.13], [0.432, 1.579, 21.992], [2.112, 5.421, 20.122], [0.603, 5.286, 18.1], [9.18, 2.991, 22.472], [3.864, 6.506, 19.82], [3.929, 1.58, 21.991], [5.685, 8.243, 22.464], [9.105, 5.568, 19.648], [3.934, 0.326, 23.574], [3.937, 9.359, 22.18], [9.242, 2.588, 20.373], [7.542, 1.494, 19.876], [0.432, 4.106, 22.182], [5.548, 9.303, 14.893], [9.315, 2.999, 13.86], [1.98, 10.296, 13.288], [8.287, 0.354, 18.13], [3.937, 0.739, 12.533], [9.166, 9.244, 18.892], [4.322, 1.912, 15.167], [7.138, 5.964, 14.465], [1.34, 8.309, 13.356], [0.351, 2.234, 18.163], [2.256, 0.249, 20.113], [4.738, 3.441, 12.58], [5.242, 3.603, 9.871], [6.377, 4.562, 15.178], [5.044, 1.773, 13.413], [1.531, 1.538, 14.652], [3.819, 9.572, 14.565], [9.529, 3.942, 16.32], [6.469, 0.368, 14.113], [5.861, 9.444, 16.65], [2.655, 1.76, 16.143], [5.729, 4.114, 18.366], [1.849, 3.565, 16.25], [0.39, 5.828, 14.154], [8.798, 1.054, 15.491], [8.497, 1.397, 13.706]]}, "structure_after_r2SCAN": {"cell_angstrom": [10.5, 10.5, 29.0], "elements": "O O O Si O Si O Si O O O Si Si O Si O Si O O Si O O O Si Si O O O Si Si O Si O Si O Si O Si O Si O O Si O Si O O O O Si O O O O O O O O O O Si O Si O Si O O O O O Si O O O O O Hf O Hf Hf Hf Hf O O O O Hf O O Hf O O Hf O O Hf O O Hf O O O Hf O O O O Hf O Hf Hf O O O Hf O Hf O Hf O Hf O O Hf O O O O O O O O O O Hf Hf O Hf O Hf O O Hf O Nb O Lu O O Nb O Nb O O O O O O Nb O O O O O Nb Lu O O O Nb", "tags": "00010110010111000001011011011100011010101001101101001010110000110101000111112111221121212222221222112111212122122211121211122221211211212212211211111111111111111111111111", "positions_angstrom": [[5.747, 2.725, 7.345], [1.735, 3.892, 5.376], [0.318, 4.396, 7.523], [6.301, 3.066, 8.802], [6.294, 5.914, 7.205], [4.462, 4.276, 11.114], [0.6, 4.081, 10.1], [0.259, 4.372, 5.895], [9.318, 0.576, 5.114], [7.188, 5.605, 12.464], [5.131, 6.697, 5.109], [9.722, 7.545, 10.405], [0.439, 5.202, 8.942], [1.444, 6.062, 11.772], [8.843, 1.992, 5.775], [10.344, 5.91, 5.492], [7.461, 5.685, 8.307], [9.013, 8.357, 5.754], [1.593, 8.544, 7.478], [6.994, 8.958, 10.417], [6.5, 4.325, 5.154], [5.847, 9.068, 9.273], [7.256, 10.379, 11.14], [5.953, 2.95, 5.756], [1.756, 7.885, 8.962], [6.413, 7.975, 11.573], [3.918, 0.04, 8.341], [9.754, 6.102, 9.648], [0.577, 6.931, 12.884], [4.346, 8.987, 8.66], [9.634, 3.344, 5.285], [9.035, 6.769, 5.956], [1.346, 0.962, 8.147], [1.5, 4.472, 11.413], [8.934, 2.021, 11.335], [6.416, 5.857, 5.576], [0.551, 8.357, 9.929], [2.049, 9.017, 5.996], [6.913, 1.734, 9.46], [10.226, 0.905, 8.178], [6.998, 6.269, 9.746], [4.352, 7.884, 7.448], [3.193, 3.701, 6.104], [1.671, 6.267, 8.764], [6.415, 6.374, 11.266], [0.735, 9.336, 5.138], [3.166, 8.384, 9.616], [4.9, 5.824, 11.239], [9.304, 1.963, 7.344], [7.441, 1.462, 10.926], [8.743, 6.346, 7.529], [9.842, 10.011, 7.451], [8.319, 6.434, 15.342], [4.4, 3.028, 5.191], [8.445, 8.436, 9.937], [3.531, 5.275, 6.585], [2.935, 4.152, 10.774], [9.675, 0.186, 12.698], [7.236, 1.981, 5.44], [2.794, 10.474, 6.103], [9.833, 9.723, 5.851], [7.792, 6.409, 5.001], [10.203, 0.92, 11.233], [1.249, 0.92, 11.467], [3.943, 6.858, 6.211], [9.809, 0.587, 9.694], [7.516, 4.09, 8.624], [9.703, 7.31, 12.008], [2.828, 7.73, 5.398], [3.059, 2.506, 7.226], [2.815, 0.906, 7.456], [6.781, 2.086, 12.294], [5.723, 0.183, 19.675], [5.363, 7.93, 20.071], [7.237, 2.765, 17.91], [2.007, 0.059, 16.533], [0.18, 5.551, 23.304], [1.93, 2.72, 19.998], [8.88, 2.166, 16.99], [0.155, 1.21, 19.701], [1.931, 8.216, 22.199], [7.179, 5.552, 23.304], [3.823, 10.46, 18.215], [9.852, 7.596, 17.825], [7.18, 6.804, 21.72], [7.027, 5.657, 17.701], [8.929, 8.215, 22.202], [5.409, 2.715, 19.915], [7.177, 4.08, 21.916], [5.426, 2.964, 22.206], [0.178, 9.33, 21.916], [8.928, 4.404, 23.731], [7.18, 0.3, 23.31], [7.177, 1.554, 21.728], [8.924, 0.011, 20.148], [0.179, 0.299, 23.31], [5.434, 9.652, 23.731], [1.929, 4.402, 23.733], [1.873, 4.005, 18.308], [0.146, 10.026, 18.326], [7.182, 9.333, 21.912], [3.547, 5.092, 18.018], [7.109, 6.592, 19.585], [3.664, 7.942, 18.108], [5.424, 1.596, 23.682], [3.32, 2.45, 17.788], [1.927, 6.844, 23.671], [0.176, 6.532, 19.582], [5.429, 6.847, 23.673], [3.678, 5.552, 23.302], [8.989, 5.728, 17.165], [3.676, 4.079, 21.913], [8.927, 9.651, 23.734], [8.93, 1.594, 23.682], [0.385, 3.908, 14.52], [8.988, 7.963, 20.145], [2.124, 9.404, 18.332], [1.926, 1.592, 23.684], [5.346, 9.157, 18.43], [5.426, 4.406, 23.728], [3.744, 1.428, 19.584], [5.44, 5.453, 19.741], [1.182, 3.635, 12.726], [1.927, 2.962, 22.208], [0.179, 6.803, 21.718], [3.679, 6.804, 21.718], [1.931, 9.65, 23.729], [5.75, 7.41, 14.348], [8.931, 6.845, 23.676], [7.232, 8.278, 18.3], [1.765, 7.969, 19.868], [0.179, 1.552, 21.726], [1.882, 5.398, 19.899], [0.397, 5.306, 17.87], [8.927, 2.964, 22.207], [3.631, 6.478, 19.561], [3.676, 1.553, 21.726], [5.432, 8.216, 22.199], [8.87, 5.56, 19.379], [3.681, 0.299, 23.309], [3.684, 9.332, 21.915], [9.0, 2.558, 20.081], [7.279, 1.502, 19.62], [0.179, 4.079, 21.916], [5.412, 9.267, 14.645], [9.159, 2.992, 13.725], [1.851, 10.334, 13.205], [8.085, 0.394, 17.912], [3.854, 0.844, 12.352], [8.926, 9.244, 18.654], [4.142, 1.888, 15.024], [6.869, 5.866, 14.381], [1.248, 8.323, 13.278], [0.175, 2.226, 17.921], [2.014, 0.216, 19.851], [4.714, 3.538, 12.539], [5.233, 3.61, 9.857], [6.131, 4.486, 15.197], [4.944, 1.812, 13.3], [1.316, 1.617, 14.512], [3.7, 9.573, 14.297], [9.339, 3.945, 16.126], [6.339, 0.361, 13.933], [5.657, 9.45, 16.402], [2.476, 1.745, 15.999], [5.52, 4.141, 18.042], [1.695, 3.592, 16.087], [0.3, 5.846, 14.099], [8.644, 1.022, 15.333], [8.407, 1.375, 13.558]]}, "run_times": ["melt and quench of 2 cells with the learned potential PET-MAD, 64 runs (170 atoms): 2,197 to 5,024 s each on 4 vCPUs (AMD EPYC, Intel Xeon).", "r²SCAN relaxation, 128 runs (170 atoms): 110 to 1,292 s each on 16 vCPUs (AMD EPYC, Intel Xeon).", "HSE06 single point, 4 runs (170 atoms): 473 to 808 s each on 16 vCPUs (AMD EPYC, Intel Xeon)."]}